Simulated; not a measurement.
{"formula": "Bi(BF4)3", "space_group": "P6_3/m", "property": "point defect", "of": {"defect": "Sn on Bi's site"}, "method": {"name": "r²SCAN supercell at one k-point, searched from several starting structures in PBEsol, corrected for its size, and set against HSE06's band edges", "program": "VASP 6.6.1, with our DFT code for the band edges and the permittivity, and pydefect 0.10.1 for the correction"}, "notes": ["Charges from +3 to −1 were calculated, in a supercell of 96 atoms whose images lie 10.6 Å apart. There, at one mean-value k-point, away from Γ, VASP relaxed 14 defect structures with PBEsol, and then, with r²SCAN, the best at each charge that the defect held. A relaxation stops, often at its first step in the second functional, once it is predicted to gain under 4 meV more in the first or 8 meV in the second, and that gain is counted. One that runs out of steps may have up to 50 meV left. The size correction (after Kumagai and Oba) uses a static permittivity of 7.1 to 12.9 by axis.", "The band edges are HSE06's, by our DFT code, 8.0 eV apart. Aligned by the mean electrostatic potential, HSE06's valence-band top lies 0.99 eV below r²SCAN's, and its conduction-band bottom 0.28 eV above r²SCAN's, whose gap is 6.68 eV with the supercell's settings. These values leave out spin–orbit coupling, which narrows the ground state's gap by 1.62 eV. Unless it is said below, a deep level stays put while those edges move, so its depth changes by that edge's shift.", "Only the nearest neighbours are listed, so longer bonds may be left out.", "The remaining notes are on the crystal's structure and ground state.", "Without spin–orbit coupling, the gap in r²SCAN of a compound of Pb, Bi or Po can be far wider than the real one, as it is in PbTe and Bi₂Te₃.", "With spin–orbit coupling a gap in r²SCAN is usually too narrow, so it needn't be nearer the real one than the gap without."], "caution": "Some of these results are doubtful; see the notes after them.", "values": {"stable_charges": null, "transition_levels": null, "formation_energy_with_fermi_level_at_valence_band_top_eV": null, "formation_energy_with_fermi_level_in_mid_gap_eV": null}, "structure": {"cell": {"a": 8.947, "c": 5.754}, "sites": [["Bi", "2c", "1/3", "2/3", 0.25], ["B", "6h", 0.3836, 0.0923, 0.25], ["F", "6h", 0.0245, 0.4738, 0.25], ["F", "6h", 0.2123, 0.0115, 0.25], ["F", "12i", 0.2018, 0.7456, 0.5515]], "relaxed_in": "r²SCAN", "starting_structure": "a guess, made by putting other elements into another crystal's structure, and relaxing or resizing it with learned potentials"}, "ground_state": {"method": "r²SCAN", "program": "our DFT code", "energy_above_hull_meV_per_atom": 0, "magnetic_order": "none"}, "notes_on_the_results": {"notes": ["The defect's levels aren't settled, since at a charge of +3 a run didn't finish or didn't settle.", "The study goes on without counting those runs of the defect, so none of the numbers below is settled. That leaves no calculated state at a charge of +3, though one there may be stable. It may lie far lower, so any formation energy below may be far too high, and any charge beyond those that were calculated is a guess. As the Fermi level rises through the gap, the defect's charge goes from +1 to −1. (+1/−1) lies 3.58 eV above the valence-band top and 4.38 eV below the conduction-band bottom. It takes more than one electron at once (negative U), and there the charge 0 lies 0.22 eV higher. A missing state could only deepen the acceptor level.", "At a charge of −1, it has 9 F at 2.51 Å, where Bi had 9 F at 2.39 to 2.42 Å. At a charge of +1, it has 9 F at 2.08 to 2.38 Å, where Bi had 9 F at 2.39 to 2.42 Å.", "Formation energy, not settled: 0.72 eV with the Fermi level in mid-gap (−2.46 eV at the valence-band top and −3.25 eV at the conduction-band bottom), under the conditions of growth that favour the defect most, with chemical potentials, counted from the elements at 0 K, of −2.18 eV for Sn and −2.74 eV for Bi, in equilibrium with solid BF₃ from the Materials Project and solid SnF₃ (structure by analogy). Where the energy is below zero, the defect would form until it had moved the Fermi level.", "At a charge of 0 the defect can capture an electron from the conduction-band bottom, which frees 4.60 eV. Its luminescence isn't settled, since its levels aren't, so these numbers are only for information. The atoms then move, by 4.5 amu^½ Å in mass-weighted distance, and give 2.16 eV to phonons, so the emission peaks at 2.44 eV. Of that relaxation, 0.69 eV is the correction for the cell's size, mostly for the ions' polarisation beyond it. The motion and its forces are only those within the cell. By the forces that set off that motion, the phonons' mean energy is 78 meV, and so the Huang–Rhys factor is 28. That makes the band 0.97 eV wide at half its height in the cold, and 1.01 eV at 300 K. The two states' parabolas cross 0.68 eV up, which is the classical barrier to capture without light. Any error in HSE06's gap passes into these energies. This capture is at the level (0/−1), 3.35 eV above the valence-band top and 4.60 eV below the conduction-band bottom. That isn't among the levels above, since the state at a charge of 0 misses being stable by 0.22 eV where it comes nearest. In that state, with one unpaired electron and 57% of the atoms' spin on one Sn, it has 9 F at 2.30 to 2.37 Å, where Bi had 9 F at 2.39 to 2.42 Å.", "At a charge of +3 at least one starting structure didn't settle, or rearranged the whole cell, and is left out."], "on_the_method": {"known_error": "Twenty donors' levels were 0.15 eV from measured ones on average, but the seven deeper than 0.1 eV were 0.4 off and the worst 1.4; formation energies were 0.5 eV off for Schottky and Frenkel pairs, nearly all in halides, and a like calculation of neutral oxygen vacancies was 0.8 eV off."}}, "run_times": {"this_property": ["Our DFT code, HSE06 single point with band energies (32 atoms, 36 k-points, bands at 1 k-point): 1.9 min on 16 vCPUs (AMD EPYC).", "Our DFT code, r²SCAN single point with band energies (32 atoms, 80 k-points, bands at 4 k-points): 8 s on 16 vCPUs (AMD EPYC).", "Our DFT code, r²SCAN DFPT Γ-point phonons, permittivity and Born charges with their ground state (32 atoms, 36 k-points, further k-points of its own for the field's response): 67 s on 16 vCPUs (AMD EPYC).", "pydefect, finite-size charge corrections, 13 runs: 2 to 3 s each on 4 vCPUs (AMD EPYC), summing to 33 s.", "Its runs, timed or not, include those on the perfect crystal, and any on an element, but not those behind its hull of competing phases."]}}